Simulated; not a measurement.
{"formula": "Hg2Tl2Se", "space_group": "R-3m", "property": "band gap", "method": {"name": "HSE06, without phonons or spin–orbit coupling, but for the values that name the coupling", "program": "dft", "known_error": "In our tests HSE06 closed several narrow gaps, of up to 0.3 eV, and an optical one of 0.75 eV. A zero can also be false where the real crystal has a lower symmetry."}, "notes": ["The calculation keeps the crystal's symmetry, so it could miss a gap that needs orbitals or charges to order, or atoms to pair."], "structure": {"cell": {"a": 4.945, "c": 20.039}, "sites": [["Hg", "6c", 0, 0, 0.1907], ["Tl", "6c", 0, 0, 0.3975], ["Se", "3a", 0, 0, 0]], "relaxed_in": "r²SCAN+rVV10", "starting_structure": "a calculated one from the Alexandria database"}, "values": {"band_gap_eV": 0.0, "band_gap_with_spin_orbit_eV": 0.0}, "ground_state": {"method": "r²SCAN+rVV10", "program": "dft", "energy_above_hull_meV_per_atom": 39, "band_gap_eV": 0.0, "band_gap_with_spin_orbit_eV": 0.0, "magnetic_order": "none"}, "notes_on_the_results": {"notes": ["When HSE06 is made self-consistent with spin–orbit coupling, any gap is still under 0.05 eV.", "The remaining notes are on the crystal's structure and ground state.", "The crystal's relaxation began in space group C2/m with 5 atoms in the primitive cell, and ended within 0.03 Å of the higher symmetry of space group R-3m."]}, "run_times": {"this_property": ["HSE06 single point with band energies (5 atoms, 98 k-points, bands at 9 k-points): 30 s on 16 vCPUs (Intel Xeon).", "HSE06+SOC single point with band energies (5 atoms, 98 k-points, bands at 2 k-points): 91 s on 16 vCPUs (AMD EPYC).", "Together these used 32 vCPU-minutes."]}}